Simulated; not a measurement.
{"material": "amorphous SiO₂/largely crystalline HfO₂ with an oxide layer of 75% Sn and 25% Nd", "family": "dipole layers between amorphous silica and largely crystalline hafnia", "design": {"dopant": "Sn", "codopant": "Nd", "share": 25}, "added_cations_1e14_per_cm2": {"Nd": 1.81, "Sn": 5.44}, "method": "Learned potentials made this structure. NEP89 quenched the two films, and PET-MAD relaxed them, and then, with every mass set to 25 u, melted the middle of the stack at 5000 K, held it at 3200 K for 4.5 ps, cooled it to 1400 K in 9 ps and then to 100 K, and relaxed it. r²SCAN in our DFT code at 500 eV (PAW, Γ point, dipole correction) then relaxed it for up to 12 steps, towards 0.12 eV/Å. Atoms tagged 0 stayed where the potentials put them, and those tagged 2 moved as one body. The undoped stacks' and crystalline oxides' values were calculated beforehand in our DFT code, with the same PAW files. A threshold shift is the vacuum step of a blank, which is the same stack with a layer of HfO₂, less this stack's. The learned potential is poor for open 4f shells, so it melted La in place of Nd, and only the DFT relaxation tells the two apart. There Nd is trivalent, with its 4f electrons held in the core, so their levels are left out of the gap.", "check_against_measurements": "This method missed its check: for six elements, differences between mean shifts were 0.32 V off, where 0.25 was allowed and predicting no change gives 0.44. That supports a large change's direction, and not its size. The other quantities are unchecked. No measured shift was compared for Nd. No measured shift was compared for Sn.", "limits": "There is no silicon channel, gate metal or fixed charge, and the layer was put at the interface by hand. The potentials have no explicit long-range electrostatics. PET-MAD's energies favour large dipoles more than r²SCAN's do, so it probably exaggerates differences between layers. The slab's free faces can set its gap. The melt's height is fixed by an assumed volume for each oxide, which the added thickness mostly repeats.", "note": "This is one small glass. Its step scatters from glass to glass by 0.6 to 1.2 V, depending on the layer, so only the mean of many is a prediction. A state's shares are as our DFT code divides it among the atoms, and another division would give other shares.", "caution": "Some of these results are doubtful; see the notes after them.", "zero_of_the_shifts": "The blank only adds HfO₂ to HfO₂, which should shift nothing, yet its vacuum step lies 0.26 ± 0.05 V from that of the stack with no layer, for an unknown cause. So the zero of these shifts is unsure by about that much, and those from the blank were mostly more negative than the measured ones. This layer's mean shift is negative from the blank and positive from the stack with no layer, so the calculation doesn't show which way it moves a threshold.", "threshold_shift_of_all_cells_V": {"mean": -0.174, "standard_error": 0.07, "cells": 122, "mean_from_the_stack_with_no_layer": 0.072}, "r2SCAN": {"vacuum_step_hafnia_less_silica_eV": -1.311, "slab_gap_eV": 3.269, "highest_filled_state_shares": {"O": 0.96, "Si": 0.0, "Hf": 0.04, "Sn": 0.0, "Nd": 0.0}, "lowest_empty_state_shares": {"O": 0.59, "Si": 0.03, "Hf": 0.06, "Sn": 0.3, "Nd": 0.01}, "threshold_shift_V": -0.633, "largest_force_left_eV_per_angstrom": 0.08, "dopants": {"Nd": {"effective_coordination_number": 5.16, "oxygen_bond_angstrom": 2.393, "share_of_its_oxygens_on_Si": 0.25, "share_of_its_oxygens_on_Hf": 0.75}, "Sn": {"effective_coordination_number": 4.5, "oxygen_bond_angstrom": 1.984, "share_of_its_oxygens_on_Si": 0.42, "share_of_its_oxygens_on_Hf": 0.62}}, "Si_O_Si_bridges": 40, "oxygens_on_one_Si": 16, "O_O_bonds": 0}, "structure_from_the_learned_potentials": {"cell_angstrom": [10.5, 10.5, 29.0], "elements": "O O O O O Si Si O Si Si Si Si O O O O O O Si O O O Si O Si Si O Si Si O O O O O O Si O O O O Si O O O O Si Si Si O O O Si Si Si O O O O O O O Si O O O Si O O Si Si O O Hf Hf O Hf Hf O Hf O O O O O Hf O O O O Hf O O Hf Hf Hf Hf Hf O Hf O O Hf Hf O O O O O O O O Hf O O Hf O Hf O O O O O Hf O O Hf O O O O O Hf O O O O Hf O Hf O O O Hf O Sn O O O O O O O Sn O O Sn Nd Nd O O Sn Sn O Sn O O O", "tags": "11100010101011010011110001001100010111001110101101010011110111000111000021212112221112111112212111112221211122222222222121111112212221112112122211111111111111111111111", "positions_angstrom": [[7.182, 0.367, 9.6], [1.068, 8.018, 9.214], [1.033, 8.125, 12.368], [3.056, 2.138, 5.127], [9.836, 2.84, 7.42], [6.588, 8.017, 8.376], [8.566, 5.943, 11.276], [6.633, 6.939, 7.172], [2.684, 8.23, 9.137], [5.746, 5.693, 6.684], [6.951, 3.674, 10.76], [9.728, 3.36, 5.865], [9.389, 9.666, 10.292], [8.828, 2.012, 13.759], [7.892, 8.933, 8.222], [2.808, 1.778, 10.826], [4.562, 0.267, 6.294], [6.863, 2.815, 7.36], [6.004, 7.288, 11.444], [1.427, 1.81, 15.56], [7.862, 2.358, 10.983], [6.256, 7.458, 9.846], [1.737, 2.535, 5.96], [1.404, 1.349, 7.037], [3.181, 6.99, 6.54], [0.563, 6.537, 9.684], [0.522, 5.616, 8.369], [4.098, 9.515, 7.161], [8.248, 0.473, 13.669], [3.677, 1.112, 13.321], [2.936, 9.624, 8.312], [5.341, 8.984, 8.05], [10.031, 4.957, 5.99], [9.56, 0.773, 15.821], [1.696, 6.51, 6.138], [1.2, 1.849, 10.985], [1.597, 6.051, 10.871], [3.978, 3.549, 12.258], [3.284, 7.019, 8.174], [5.412, 4.876, 8.046], [3.946, 1.944, 11.972], [0.533, 1.719, 9.524], [7.814, 4.917, 10.24], [1.871, 3.975, 6.729], [5.043, 5.974, 11.68], [6.883, 3.196, 5.765], [5.063, 4.676, 12.669], [0.65, 0.448, 15.976], [3.531, 8.483, 6.038], [10.31, 4.021, 14.988], [0.426, 2.668, 5.005], [2.264, 7.215, 11.835], [5.512, 3.273, 8.16], [0.095, 1.511, 7.992], [9.603, 6.743, 10.335], [7.523, 6.958, 11.972], [0.74, 3.234, 11.705], [0.726, 0.701, 12.001], [6.562, 4.777, 5.635], [3.156, 8.097, 10.712], [7.412, 0.201, 12.303], [8.537, 10.135, 9.024], [9.449, 0.382, 7.894], [4.343, 6.039, 5.96], [8.344, 2.953, 5.157], [6.888, 1.032, 11.028], [5.766, 3.157, 9.753], [5.454, 8.516, 12.3], [0.892, 5.282, 6.83], [4.426, 1.811, 5.918], [4.299, 2.592, 7.341], [5.72, 2.302, 5.07], [7.387, 1.814, 23.565], [8.938, 2.775, 16.121], [2.134, 0.67, 23.985], [0.66, 5.22, 16.573], [3.886, 1.821, 23.565], [5.994, 7.095, 19.171], [0.279, 6.75, 20.067], [2.131, 5.924, 23.993], [0.384, 3.074, 21.986], [9.134, 8.364, 23.934], [4.024, 8.372, 15.825], [5.08, 6.176, 16.462], [4.087, 0.08, 19.215], [5.639, 0.67, 23.988], [2.523, 4.536, 15.851], [2.306, 2.865, 18.451], [5.857, 10.013, 17.765], [3.829, 3.611, 19.772], [5.624, 9.988, 20.368], [0.382, 5.599, 22.178], [3.882, 7.074, 23.562], [2.248, 8.89, 17.006], [9.135, 9.732, 22.456], [5.514, 7.984, 17.402], [7.314, 5.532, 19.618], [0.91, 0.079, 17.553], [0.359, 3.51, 19.466], [10.151, 3.578, 17.488], [9.132, 5.922, 23.995], [0.383, 1.817, 23.566], [5.636, 9.735, 22.46], [9.096, 9.882, 20.443], [5.634, 5.926, 23.992], [4.845, 2.842, 16.529], [4.84, 1.902, 19.394], [1.91, 6.97, 16.365], [7.387, 0.349, 22.167], [5.634, 3.112, 23.94], [9.135, 3.109, 23.948], [2.133, 9.738, 22.456], [2.131, 8.365, 23.928], [0.383, 8.325, 21.976], [7.385, 7.071, 23.565], [0.383, 0.352, 22.17], [9.134, 4.481, 22.473], [7.394, 3.072, 21.986], [5.63, 8.366, 23.934], [7.099, 4.723, 17.915], [3.885, 8.326, 21.976], [3.75, 8.412, 18.563], [0.247, 10.373, 19.474], [2.02, 4.158, 20.491], [0.534, 8.274, 18.59], [3.432, 6.26, 15.171], [9.247, 4.635, 20.301], [7.389, 8.321, 21.978], [3.883, 5.598, 22.179], [7.685, 1.797, 17.435], [3.888, 0.352, 22.172], [5.634, 4.486, 22.47], [2.136, 3.111, 23.94], [8.774, 7.007, 19.315], [9.712, 6.539, 16.329], [5.676, 4.548, 20.414], [0.382, 7.073, 23.562], [7.05, 0.236, 14.792], [3.99, 6.943, 20.051], [9.133, 0.665, 23.986], [2.126, 7.05, 20.49], [7.386, 5.598, 22.179], [2.131, 4.484, 22.469], [3.886, 3.074, 21.983], [2.969, 2.366, 16.645], [3.386, 0.342, 17.247], [7.357, 8.288, 16.534], [1.34, 9.624, 15.347], [2.206, 10.274, 20.146], [6.476, 3.972, 12.281], [2.959, 6.774, 13.242], [4.954, 5.024, 14.248], [7.526, 10.436, 16.712], [7.524, 3.824, 15.278], [5.326, 1.261, 11.376], [5.974, 4.413, 16.241], [7.388, 1.052, 19.827], [4.788, 9.816, 13.908], [3.789, 5.399, 18.914], [9.292, 5.197, 12.483], [10.304, 9.513, 11.968], [9.974, 3.531, 13.129], [10.008, 1.721, 19.539], [9.139, 7.889, 17.572], [8.9, 9.815, 18.006], [0.719, 5.493, 18.615], [9.323, 9.769, 13.636]]}, "structure_after_r2SCAN": {"cell_angstrom": [10.5, 10.5, 29.0], "elements": "O O O O O Si Si O Si Si Si Si O O O O O O Si O O O Si O Si Si O Si Si O O O O O O Si O O O O Si O O O O Si Si Si O O O Si Si Si O O O O O O O Si O O O Si O O Si Si O O Hf Hf O Hf Hf O Hf O O O O O Hf O O O O Hf O O Hf Hf Hf Hf Hf O Hf O O Hf Hf O O O O O O O O Hf O O Hf O Hf O O O O O Hf O O Hf O O O O O Hf O O O O Hf O Hf O O O Hf O Sn O O O O O O O Sn O O Sn Nd Nd O O Sn Sn O Sn O O O", "tags": "11100010101011010011110001001100010111001110101101010011110111000111000021212112221112111112212111112221211122222222222121111112212221112112122211111111111111111111111", "positions_angstrom": [[7.198, 0.393, 9.534], [1.088, 8.028, 9.239], [1.117, 8.013, 12.37], [3.056, 2.138, 5.127], [9.836, 2.84, 7.42], [6.588, 8.017, 8.376], [8.593, 5.918, 11.217], [6.633, 6.939, 7.172], [2.705, 8.228, 9.137], [5.746, 5.693, 6.684], [7.029, 3.661, 10.682], [9.728, 3.36, 5.865], [9.415, 9.652, 10.253], [8.953, 1.895, 13.62], [7.892, 8.933, 8.222], [2.935, 1.663, 10.79], [4.562, 0.267, 6.294], [6.863, 2.815, 7.36], [6.048, 7.273, 11.451], [1.51, 1.718, 15.378], [7.96, 2.357, 10.903], [6.288, 7.492, 9.858], [1.737, 2.535, 5.96], [1.404, 1.349, 7.037], [3.181, 6.99, 6.54], [0.59, 6.534, 9.675], [0.522, 5.616, 8.369], [4.098, 9.515, 7.161], [8.374, 0.362, 13.534], [3.764, 1.106, 13.341], [2.936, 9.624, 8.312], [5.341, 8.984, 8.05], [10.031, 4.957, 5.99], [9.675, 0.642, 15.658], [1.696, 6.51, 6.138], [1.326, 1.742, 10.94], [1.644, 5.991, 10.803], [4.054, 3.507, 12.189], [3.284, 7.019, 8.174], [5.412, 4.876, 8.046], [4.032, 1.895, 11.969], [0.594, 1.701, 9.504], [7.849, 4.926, 10.14], [1.871, 3.975, 6.729], [5.109, 5.936, 11.608], [6.883, 3.196, 5.765], [5.152, 4.625, 12.57], [0.776, 0.337, 15.797], [3.531, 8.483, 6.038], [10.43, 3.938, 14.826], [0.426, 2.668, 5.005], [2.337, 7.12, 11.786], [5.512, 3.273, 8.16], [0.095, 1.511, 7.992], [9.64, 6.774, 10.338], [7.564, 6.906, 11.962], [0.922, 3.118, 11.706], [0.859, 0.545, 11.902], [6.562, 4.777, 5.635], [3.208, 8.048, 10.69], [7.567, 0.129, 12.158], [8.547, 10.128, 9.007], [9.449, 0.382, 7.894], [4.343, 6.039, 5.96], [8.344, 2.953, 5.157], [6.977, 1.034, 10.979], [5.801, 3.131, 9.739], [5.488, 8.468, 12.342], [0.892, 5.282, 6.83], [4.426, 1.811, 5.918], [4.299, 2.592, 7.341], [5.72, 2.302, 5.07], [7.565, 1.698, 23.337], [9.081, 2.67, 15.979], [2.312, 0.554, 23.756], [0.793, 5.133, 16.38], [4.064, 1.704, 23.337], [6.18, 6.998, 18.965], [0.45, 6.606, 19.868], [2.309, 5.808, 23.764], [0.562, 2.957, 21.758], [9.312, 8.247, 23.706], [4.182, 8.279, 15.626], [5.251, 6.084, 16.326], [4.278, 0.001, 18.97], [5.817, 0.554, 23.76], [2.666, 4.42, 15.694], [2.475, 2.742, 18.241], [6.015, 9.933, 17.557], [4.007, 3.509, 19.54], [5.793, 9.862, 20.136], [0.56, 5.483, 21.95], [4.06, 6.958, 23.334], [2.38, 8.787, 16.839], [9.313, 9.615, 22.228], [5.691, 7.878, 17.221], [7.501, 5.43, 19.421], [1.07, -0.004, 17.372], [0.546, 3.384, 19.258], [10.3, 3.482, 17.31], [9.31, 5.806, 23.767], [0.561, 1.7, 23.337], [5.814, 9.619, 22.231], [9.261, 9.766, 20.231], [5.812, 5.81, 23.764], [4.984, 2.752, 16.339], [5.041, 1.803, 19.193], [2.06, 6.871, 16.209], [7.565, 0.232, 21.939], [5.812, 2.996, 23.711], [9.313, 2.992, 23.72], [2.311, 9.621, 22.228], [2.309, 8.249, 23.7], [0.561, 8.209, 21.747], [7.563, 6.955, 23.336], [0.561, 0.236, 21.942], [9.312, 4.365, 22.245], [7.572, 2.955, 21.758], [5.808, 8.25, 23.706], [7.281, 4.622, 17.714], [4.063, 8.21, 21.748], [3.929, 8.323, 18.348], [0.425, 10.273, 19.289], [2.201, 4.073, 20.266], [0.699, 8.182, 18.387], [3.586, 6.172, 15.047], [9.436, 4.54, 20.086], [7.567, 8.204, 21.75], [4.061, 5.482, 21.951], [7.836, 1.691, 17.281], [4.066, 0.236, 21.944], [5.812, 4.37, 22.242], [2.314, 2.995, 23.712], [8.954, 6.91, 19.115], [9.859, 6.46, 16.131], [5.853, 4.458, 20.19], [0.56, 6.957, 23.334], [7.156, 0.147, 14.641], [4.169, 6.85, 19.855], [9.311, 0.549, 23.758], [2.298, 6.976, 20.229], [7.564, 5.482, 21.95], [2.309, 4.368, 22.24], [4.064, 2.958, 21.755], [3.096, 2.294, 16.396], [3.549, 0.264, 16.992], [7.533, 8.2, 16.363], [1.463, 9.511, 15.176], [2.398, 10.172, 19.914], [6.575, 3.947, 12.205], [3.038, 6.596, 13.146], [5.1, 4.942, 14.154], [7.701, 10.337, 16.539], [7.668, 3.701, 15.108], [5.446, 1.25, 11.427], [6.125, 4.313, 16.062], [7.57, 0.837, 19.606], [4.927, 9.83, 13.947], [3.967, 5.309, 18.712], [9.355, 5.098, 12.349], [10.401, 9.376, 11.867], [10.037, 3.442, 12.992], [10.176, 1.606, 19.323], [9.315, 7.807, 17.388], [9.06, 9.728, 17.84], [0.889, 5.378, 18.407], [9.409, 9.628, 13.524]]}, "notes_on_the_results": {"known_limit": "Where our DFT code holds a lanthanide's 4f shell in the core, it uses pslibrary's PAW files with an added f projector. That projector was set by agreement with VASP, so a repeat in VASP isn't wholly independent. "}, "run_times": ["melt and quench of 2 cells with the learned potential PET-MAD, 64 runs (167 atoms): 2,183 to 5,127 s each on 4 vCPUs (AMD EPYC, Intel Xeon).", "r²SCAN relaxation in our DFT code, 128 runs (167 atoms): 126 to 1,354 s each on 16 vCPUs (AMD EPYC, Intel Xeon).", "HSE06 single point in our DFT code, 3 runs (167 atoms): 932 to 1,155 s each on 16 vCPUs (Intel Xeon)."]}